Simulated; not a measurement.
{"formula": "KTa3O6(TeO3)2", "space_group": "Pbcm", "property": "spin–orbit splittings at the band edges", "method": {"name": "r²SCAN with spin–orbit coupling", "program": "dft", "known_error": "In our tests on 11 semiconductors with no atom heavier than tellurium, r²SCAN's split-off energies were typically 5% under the measured ones (in Carrier and Wei, arXiv:cond-mat/0403409), while its gaps are usually too narrow, and its spin splittings have had only one test against measurement (Sakano et al., arXiv:1205.3005)."}, "notes": ["The bands, and so the gap, were made self-consistent with spin–orbit coupling, with no atom moved.", "The crystal has an inversion, which with time reversal keeps every level twofold, so no band's spins are split.", "Coordinates of k are in the reciprocal axes of the conventional cell.", "The remaining notes are on the crystal's structure and ground state.", "In a wide-gap oxide of Ti, V, Nb, Ta, Mo or W, the gap in r²SCAN is typically 0 to 15% below the measured edge of absorption, by our tests."], "values": {"r²SCAN_gap_without_the_coupling_eV": 3.43, "r²SCAN_gap_with_the_coupling_eV": 3.36, "valence_top_at": "zone-boundary point k = (0.5, 0, 0)", "conduction_bottom_at": "near k = (0, 0.33, 0)", "valence_spin_splitting_meV": 0, "valence_spin_splitting_coefficient_α_eV_Å": 0, "conduction_spin_splitting_meV": 0, "conduction_spin_splitting_coefficient_α_eV_Å": 0}, "structure": {"cell": {"a": 3.942, "b": 15.01, "c": 17.519}, "sites": [["K", "4d", 0.2217, 0.0717, 0.25], ["Ta", "4d", 0.2549, 0.794, 0.25], ["Ta", "8e", 0.2518, 0.65, 0.0695], ["Te", "8e", 0.3779, 0.0861, 0.5976], ["O", "4c", 0.7082, 0.25, 0], ["O", "4d", 0.2171, 0.3017, 0.25], ["O", "8e", 0.2181, 0.1451, 0.0673], ["O", "8e", 0.283, 0.5668, 0.5234], ["O", "8e", 0.2886, 0.6033, 0.6737], ["O", "8e", 0.2887, 0.7077, 0.1682], ["O", "8e", 0.297, 0.5314, 0.1295]], "relaxed_in": "r²SCAN", "starting_structure": "a calculated one from the Materials Project"}, "ground_state": {"method": "r²SCAN", "program": "dft", "energy_above_hull_meV_per_atom": 0, "magnetic_order": "none"}, "notes_on_the_results": {"notes": ["Without the coupling, neither edge is a threefold level that lies clear of the other bands, so no split-off energy is given."]}, "run_times": {"this_property": ["r²SCAN+SOC single point with band energies (72 atoms, 10 k-points, with a search for the band edges over many further k-points): 3.9 min on 16 vCPUs (Intel Xeon)."]}}